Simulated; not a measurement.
{"formula": "La2Ag2GeSi", "space_group": "P3m1", "property": "electric field gradients and quadrupole couplings", "method": {"name": "r²SCAN", "program": "dft", "known_error": "In our tests on 74 crystals, 83 quadrupole couplings of various elements lay typically 10% from the measured ones, and within 25% four times in five, though small ones can be far off."}, "notes": ["The gradients are for atoms at rest. Vzz is the tensor's principal value of largest size. A coupling is the size of eQVzz/h, for the isotope's tabulated quadrupole moment Q (Stone, IAEA, INDC(NDS)-0833, 2021). A site's number counts its element's sites in the structure's order."], "caution": "Some of these results are doubtful; see the notes after them.", "structure": {"cell": {"a": 4.517, "c": 8.107}, "sites": [["La", "1a", 0, 0, 0], ["La", "1a", 0, 0, 0.4988], ["Ag", "1b", "1/3", "2/3", 0.243], ["Ag", "1c", "2/3", "1/3", 0.7398], ["Ge", "1b", "1/3", "2/3", 0.7742], ["Si", "1c", "2/3", "1/3", 0.2714]], "relaxed_in": "r²SCAN", "starting_structure": "a calculated one from the Open Quantum Materials Database"}, "values": {"sites": {"La1": {"Vzz_1e21_V_per_m2": -0.69, "asymmetry": 0.0, "Vzz_axis": "along c", "isotope": "139La", "quadrupole_coupling_size_MHz": 3.46, "highest_NQR_line_MHz": 0.741}, "La2": {"Vzz_1e21_V_per_m2": -0.7, "asymmetry": 0.0, "Vzz_axis": "along c", "isotope": "139La", "quadrupole_coupling_size_MHz": 3.5, "highest_NQR_line_MHz": 0.751}, "Ag1": {"Vzz_1e21_V_per_m2": 18.2, "asymmetry": 0.0}, "Ag2": {"Vzz_1e21_V_per_m2": 18.0, "asymmetry": 0.0}, "Ge": {"Vzz_1e21_V_per_m2": -1.91, "asymmetry": 0.0, "isotope": "73Ge", "quadrupole_coupling_size_MHz": 9.06, "highest_NQR_line_MHz": 1.51}, "Si": {"Vzz_1e21_V_per_m2": -1.0, "asymmetry": 0.0}}}, "ground_state": {"method": "r²SCAN", "program": "dft", "energy_above_hull_meV_per_atom": 2, "magnetic_order": "none"}, "notes_on_the_results": {"notes": ["At Ag1, Ag2, Ge and Si, a coarser mesh of k-points may change the gradient by up to a quarter, or by 0.04 × 10²¹ V/m² where it is small."]}, "run_times": {"this_property": ["r²SCAN single point with electric field gradients (6 atoms, 3,240 k-points): 17 s on 16 vCPUs (AMD EPYC).", "r²SCAN single point with electric field gradients (6 atoms, 1,536 k-points): 34 s on 4 vCPUs (AMD EPYC).", "Together these used 6.8 vCPU-minutes."]}}